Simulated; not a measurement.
{"formula": "LiCaSnN", "space_group": "I4mm", "property": "electric field gradients and quadrupole couplings", "method": {"name": "r²SCAN", "program": "dft", "known_error": "In our tests on 74 crystals, 83 quadrupole couplings of various elements lay typically 10% from the measured ones, and within 25% four times in five, though small ones can be far off."}, "notes": ["The gradients are for atoms at rest. Vzz is the tensor's principal value of largest size. A coupling is the size of eQVzz/h, for the isotope's tabulated quadrupole moment Q (Stone, IAEA, INDC(NDS)-0833, 2021).", "Spin–orbit coupling is left out, which can move the gradients at and beside Sn. In our tests it moved some heavy elements' by next to nothing, and Bi's in Bi₂Se₃ by over half."], "caution": "Some of these results are doubtful; see the notes after them.", "values": {"sites": {"Li": {"Vzz_1e21_V_per_m2": -0.3, "asymmetry": 0.0, "isotope": "7Li", "quadrupole_coupling_size_MHz": 0.291, "highest_NQR_line_MHz": 0.146}, "Ca": {"Vzz_1e21_V_per_m2": 7.06, "asymmetry": 0.0, "isotope": "43Ca", "quadrupole_coupling_size_MHz": 6.97, "highest_NQR_line_MHz": 1.49}, "Sn": {"Vzz_1e21_V_per_m2": -13.2, "asymmetry": 0.0}, "N": {"Vzz_1e21_V_per_m2": 5.62, "asymmetry": 0.0, "Vzz_axis": "along c (along its bonds to Li and Sn)", "isotope": "14N", "quadrupole_coupling_size_MHz": 2.78, "highest_NQR_line_MHz": 2.08}}}, "structure": {"cell": {"a": 3.56, "c": 11.003}, "sites": [["Li", "2a", 0, 0, 0], ["Ca", "2a", 0, 0, 0.3292], ["Sn", "2a", 0, 0, 0.6357], ["N", "2a", 0, 0, 0.8255]], "relaxed_in": "r²SCAN", "starting_structure": "a calculated one from the Alexandria database"}, "ground_state": {"method": "r²SCAN", "program": "dft", "energy_above_hull_meV_per_atom": 0, "magnetic_order": "none"}, "notes_on_the_results": {"notes": ["By Löwdin's projections, N's p orbital along the axis of Vzz holds 1.29 electrons, and the two across it 1.55 each on average. These counts move charge from anions to cations, so they compare only between sites with like neighbours, and to about 0.03 electron. In our tests such counts followed large changes of a gradient, but not always those of about 10%.", "At Li, Ca and Sn, a coarser mesh of k-points may change the gradient by up to a quarter, or by 0.04 × 10²¹ V/m² where it is small."]}, "run_times": {"this_property": ["r²SCAN single point with electric field gradients (4 atoms, 15,552 k-points): 21 s on 16 vCPUs (Intel Xeon).", "r²SCAN single point with electric field gradients (4 atoms, 6,561 k-points): 34 s on 4 vCPUs (Intel Xeon).", "r²SCAN single point (4 atoms, 3,087 k-points): 23 s on 4 vCPUs (Intel Xeon).", "Together these used 9.4 vCPU-minutes."]}}